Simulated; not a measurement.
{"formula": "Nb4Fe2N", "space_group": "Fd-3m", "property": "orbital make-up of the electronic states", "method": {"name": "r²SCAN, with Löwdin's projections of the states", "program": "our DFT code", "known_error": "In our tests on 61 crystals, our DFT code and VASP agreed within 0.05 eV on a centre and 1 point on a share nine times in ten, but another choice of orbitals often changes a share by 10 to 60% of itself, and typically moves a centre by 0.1 eV, or by 0.3 for an early metal's d and 0.7 for a metal's p."}, "notes": ["Our DFT code projects the states on free atoms' orbitals, made orthogonal by Löwdin's method, and our own script averages over energy, so counts and shares are approximate.", "A shell's centre is the mean energy of the middle 80% of its filled states, over all its element's atoms, and its marks are the means around their 10% and 90% points. Its count includes its share of the bonds, so a formally empty shell has one too.", "What a shell has below the lowest energy that is counted, as in the 2s bands of N, O and F, is left out, so its count can be short.", "Energies are from the Fermi level, and states are counted down to −12 eV. A shell may have gaps between its marks, so its centre is a mean and needn't be a level. Weight in a distant band can pull a mark far out, and the centre too.", "Densities of states are of both spins, and are converged to about 5%, except beside narrow peaks and in dips. Those at the Fermi level are averaged over about 0.1 eV, so beside a steep edge they take in its tail.", "The rest of the states lies in shells that aren't named, such as most elements' outer s, or in no orbital, as between the atoms. Most metals' empty p shells aren't projected on, so their neighbours' counts and shares take in part of that weight.", "The remaining notes are on the crystal's structure and ground state.", "r²SCAN can give a metal moments that are too large, or that the real one lacks, and can choose the wrong order."], "values": {"filled_shells": {"Nb 4d": {"electrons_per_atom": 4.1, "centre_eV": -2.37, "lower_mark_eV": -5.3, "upper_mark_eV": -0.5}, "Fe 3d": {"electrons_per_atom": 6.7, "centre_eV": -2.61, "lower_mark_eV": -4.2, "upper_mark_eV": -0.7}, "N 2p": {"electrons_per_atom": 4.0, "centre_eV": -5.77, "lower_mark_eV": -6.9, "upper_mark_eV": -3.8}}, "states_at_the_fermi_level_per_eV_per_atom": 0.63, "mean_states_per_eV_per_atom_in_ranges_from_the_fermi_level": {"−1.5 to 0 eV": 0.95, "−0.3 to 0 eV": 0.51, "0 to 0.3 eV": 0.31, "0 to 1.5 eV": 0.68}, "shares_at_the_fermi_level_percent": {"Nb 4d": 52, "Fe 3d": 34, "N 2p": 1, "the rest": 13}, "states_at_the_fermi_level_per_eV_per_atom_of_its_element": {"Nb 4d": 0.57, "Fe 3d": 0.76, "N 2p": 0.055}}, "structure": {"origin_choice": 2, "cell": {"a": 11.687}, "sites": [["Nb", "16c", 0, 0, 0], ["Nb", "48f", 0.4403, 0.125, 0.125], ["Fe", "32e", 0.2065, 0.2065, 0.2065], ["N", "16d", 0.5, 0.5, 0.5]], "relaxed_in": "r²SCAN", "starting_structure": "a calculated one from the Materials Project"}, "ground_state": {"method": "r²SCAN", "program": "our DFT code", "energy_above_hull_meV_per_atom": 0, "magnetic_order": "ferromagnetic"}, "notes_on_the_results": {"notes": ["Within 1.5 eV of the Fermi level the density of states, per eV and atom and averaged over about 0.1 eV, is highest (1.38) at −0.50 eV. Within 1.5 eV of the Fermi level it is lowest (0.16) at +0.20 eV."]}, "run_times": {"this_property": ["Our DFT code, r²SCAN single point with density of states (28 atoms, 6×6×6 k-mesh, 10×10×10 k-mesh for the density of states, spin-polarised): 1.9 min on 16 vCPUs (AMD EPYC)."]}}